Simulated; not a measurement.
{"step": "Hf(NH3)Cl3* → HfCl3* + NH3*", "face": "HfN(100)", "about": "Part of a network of reactions for the thermal atomic layer deposition of HfN on itself. The slab was cut from the crystal at rev-vdW-DF2's lattice (a = 4.529 Å), and is 6.9 Å thick, with its lowest 50% of atoms held and Hf and N outermost. In rev-vdW-DF2 it had the lowest surface energy of 6 endings with the film's own formula, of 6 low-index faces that aren't polar, each in its smallest cell. In rev-vdW-DF2's tests of this slab with Cl, CO and an adatom, a finer k-mesh than the energies' moved an energy of adsorption by up to 0.02 eV (1.1%), a wider cell (where the site was the same) by 0.01 eV (0.6%), and more held layers by 0.07 eV (3.0%), where the percentages are of those energies' mean size. Its low work function can bring the program's warning of density in the vacuum, but 7.5 Å more vacuum moved the energies of NH₃, NH₂ and Br by at most 0.001 eV (0.1% of their binding). Vibrations are taken on a rigid slab, so by the reduced mass the stretch of a bond to one of its N, other than H's, can be a quarter or more too low.", "method": "Plane-wave PAW DFT in our DFT code. rev-vdW-DF2 made the structures and vibrations, from starts that learned potentials proposed, and r²SCAN+rVV10, optB88-vdW and RPBE are single points on those structures. optB88-vdW is close kin to rev-vdW-DF2, so their agreement shows little, and RPBE has no dispersion, so it binds large fragments too weakly. A star marks what is adsorbed. Each fragment is alone in its cell on a clean face, where a film that grows is crowded and rough. Energies are electronic, with no zero-point energy unless they say so. The slab is Hf40N40, with its lowest 40 atoms held, in a cell of 1.03 nm² by 27.5 Å, with a dipole correction. Its k-mesh is 2×2 shifted for structures and 3×3 for energies, which are extrapolated from a Gaussian smearing of 0.2 eV. Each energy had a search for lower electronic states. rev-vdW-DF2's also tested for a magnet, and the other methods have spin only where it found one. Wavenumbers are with the slab held still, so by the reduced mass the stretch of a bond to one of its atoms is too low, by up to about half where that atom is much the lighter. Reactants and products are each at their lowest found, and apart, from runs that aren't among those timed here. Atoms count as bonded within 1.22 times the sum of their covalent radii plus 0.1 Å, and hollows of different stacking aren't told apart.", "search": "The learned potential PET-MAD began 18 scans and 40 guesses with the bonds half made, and refined the lowest, which it also tried at 24 other places. Another learned potential climbed from 32 copies of the lowest tops. DFT tried 2 of the lowest paths, and a lower one may exist. Moves between sites and conformers are taken to be faster than the step. One calculator jumped between all these structures, which is the likely cause of any warning on its trajectory's energy.", "known_errors": ["Against 15 barriers of small molecules on Ru, Rh, Ir and NiAl, derived from measurements (three are those of functionals that match molecular beams, one of them RPBE), the mean absolute error was 0.41 eV (46% of the mean size) in rev-vdW-DF2, 0.50 (55%) in r²SCAN+rVV10, 0.35 (39%) in optB88-vdW and 0.16 (18%) in RPBE. On average rev-vdW-DF2 put the 7 from the gas 0.56 eV (77%) too low, the 5 splittings on the surface 0.29 eV (31%) too low and the 3 recombinations 0.28 eV (22%) too high. In rev-vdW-DF2, 29 differences between them of over 0.2 eV (0.87 on average) were 58% off, and 86% had the right sign. So rev-vdW-DF2 missed our pass mark (0.2 eV and 25%, with differences under 50% off and 85% right in sign). RPBE met it. Trends between faces are barely tested. No measured case had a halogen, a precursor or a large ligand, or was on Mo or a silicide.", "In all 26 whole reactions that were checked against tabulated enthalpies (of metal halides, carbonyls and RuO₄), all four methods put the way from the gaseous precursor to the film too far uphill, by a mean 1.6 to 1.9 eV a molecule (47% to 57% of the mean size). Their spread doesn't show this error, and how it's shared among the steps is unknown.", "A random 162 steps were searched again on PET-MAD alone, about three times as hard and from another seed. In rev-vdW-DF2 its top was over 0.1 eV lower (about 14% of a typical barrier) in 24, and that much higher in 11. Only 10 of the lower ones were converged saddles that lead to the products, and those were at most 0.5 eV lower.", "As a test of the program alone, VASP made r²SCAN+rVV10 single points on the same structures for 1099 steps of smaller fragments without spin. Its barriers differed from our DFT code's by a mean 0.004 eV (0.6% of their mean size), and by at most 0.03."], "outcome": "The top is a saddle that was converged on DFT's forces, with a negative curvature along its mode. DFT relaxations from its two sides gave the structures before and after it. Those could stop at 0.05 eV/Å, so either may be a shelf and no true minimum.", "top_above_the_reactants_eV": {"rev-vdW-DF2": 0.55, "r²SCAN+rVV10": 0.61, "optB88-vdW": 0.54, "RPBE": 0.6, "range": "0.07 eV, 12% of their mean size (0.07 eV without RPBE)"}, "reaction_energy_eV": {"rev-vdW-DF2": 0.16, "r²SCAN+rVV10": 0.09, "optB88-vdW": 0.16, "RPBE": 0.24, "range": "0.15 eV, 92% of their mean size (0.07 eV without RPBE)", "signs": "agree"}, "rates": {"about": "By transition-state theory, at kT/h over the highest in free energy of the top and the two sides, with no tunnelling, diffusion or count of equivalent paths. Where two fragments meet, a constant is per site, and is to be multiplied by both coverages. The adsorbate's atoms vibrate harmonically on a rigid slab, with imaginary modes and those under 50 cm⁻¹ raised to that, which understates the entropy of what is loosely bound.", "°C": [200, 300, 400], "forward": {"rev-vdW-DF2_zero_point_change_to_the_top_eV": 0.0, "rev-vdW-DF2_prefactor_over_the_top_at_300_°C_per_s": "1.7e+12", "log10_rate_constant_per_s": {"rev-vdW-DF2": [6.3, 7.4, 8.1], "r²SCAN+rVV10": [5.7, 6.8, 7.6], "optB88-vdW": [6.5, 7.5, 8.2], "RPBE": [5.8, 6.9, 7.7], "range": [0.8, 0.7, 0.6], "range_without_RPBE": [0.8, 0.7, 0.6]}}, "backward": {"rev-vdW-DF2_zero_point_change_to_the_top_eV": 0.0, "rev-vdW-DF2_prefactor_over_the_top_at_300_°C_per_s": "1.1e+12", "log10_rate_constant_per_s": {"rev-vdW-DF2": [8.0, 8.7, 9.2], "r²SCAN+rVV10": [6.5, 7.5, 8.2], "optB88-vdW": [8.1, 8.8, 9.3], "RPBE": [8.2, 8.9, 9.4], "range": [1.7, 1.4, 1.2], "range_without_RPBE": [1.6, 1.3, 1.1]}}}, "in_rev-vdW-DF2": {"apart": {"Hf(NH3)Cl3*": "Hf to 4 Hf and 1 N; Cl to 1 Hf (×3)", "HfCl3*": "Hf to 4 Hf and 1 N; Cl to 1 Hf (×3)", "NH3*": "N to 1 Hf"}, "along_the_path": {"before": {"eV_against_the_top_on_the_structures_mesh": -0.57, "parting_Hf1–N5_Å": 2.35, "bonded": "Hf to 4 Hf and 1 N; Cl to 1 Hf (×3)"}, "top": {"eV_against_the_top_on_the_structures_mesh": 0.0, "parting_Hf1–N5_Å": 3.21, "bonded": "Hf to 4 Hf and 1 N; Cl to 1 Hf (×2); N to 1 Hf"}, "after": {"eV_against_the_top_on_the_structures_mesh": -0.08, "parting_Hf1–N5_Å": 3.31, "bonded": "Hf to 4 Hf and 1 N; Cl to 1 Hf (×2); N to 1 Hf"}}, "at_the_top": {"bonds_to_the_slab_Å": {"Hf1–N(s)": [2.17], "Hf1–Hf(s)": [2.88, 3.24, 3.25, 3.63], "Cl3–Hf(s)": [2.65], "Cl4–Hf(s)": [2.65], "N5–Hf(s)": [2.42]}, "own_bonds_Å": {"Hf1–Cl2": 2.4, "Hf1–Cl3": 2.48, "Hf1–Cl4": 2.48, "N5–H6": 1.03, "N5–H7": 1.03, "N5–H8": 1.03}, "bader_charge_e": -0.58, "bader_charges_e": {"Hf1": 1.56, "Cl2": -0.68, "Cl3": -0.72, "Cl4": -0.72, "N5": -1.14, "H6": 0.38, "H7": 0.36, "H8": 0.38}, "work_function_eV": {"clean": 2.87, "with_it": 3.34}, "d_band_centre_of_the_bonded_atoms_when_clean_eV": 1.44, "largest_move_of_a_slab_atom_Å": 0.13, "wavenumbers_cm-1": "52i 49 67 71 90 93 99 143 160 178 181 185 269 277 284 301 488 550 1177 1574 1578 3236 3344 3390", "structure_Å": "Hf1 0.00 0.00 2.16; Cl2 -1.93 0.96 3.22; Cl3 -0.55 -2.38 2.60; Cl4 1.57 1.87 2.60; N5 2.88 -1.42 2.34; H6 2.22 -2.01 2.87; H7 3.80 -1.89 2.38; H8 2.97 -0.54 2.86; Hf(s) 1.51 1.83 -0.05; Hf(s) 2.57 -1.28 -0.06; Hf(s) -1.63 0.82 -0.06; Hf(s) -0.56 -2.30 -0.05; N(s) 0.51 -0.25 0.07"}}, "run_times": ["a search for a fragment's poses with the learned potential PET-MAD (88 atoms): 668 s on 16 vCPUs (AMD EPYC).", "a search for a step's saddles with the learned potential PET-MAD (88 atoms): 1,056 s on 16 vCPUs (AMD EPYC).", "rev-vdW-DF2 search for a saddle and its ends in our DFT code, with the learned potential PET-MAD choosing the steps, 2 runs (88 atoms): 840 to 1,339 s each on 16 vCPUs (AMD EPYC, Intel Xeon).", "rev-vdW-DF2 relaxation of a slab in our DFT code (80 atoms): 41 s on 16 vCPUs (AMD EPYC).", "rev-vdW-DF2 single point on a slab in our DFT code, with a search for lower electronic states, 3 runs (80 to 88 atoms): 36 to 603 s each on 16 vCPUs (AMD EPYC).", "r²SCAN+rVV10 single point on a slab in our DFT code, with a search for lower electronic states, 2 runs (80 to 88 atoms): 328 to 426 s each on 16 vCPUs (Intel Xeon).", "optB88-vdW single point on a slab in our DFT code, with a search for lower electronic states, 2 runs (80 to 88 atoms): 99 to 105 s each on 16 vCPUs (AMD EPYC, Intel Xeon).", "RPBE single point on a slab in our DFT code, with a search for lower electronic states, 2 runs (80 to 88 atoms): 73 to 116 s each on 16 vCPUs (AMD EPYC, Intel Xeon).", "searches for saddles and their ends with a learned potential, and not DFT (88 atoms): 47 s on one shared H100.", "rev-vdW-DF2 force constants of an adsorbate by finite differences in our DFT code, 2 runs (88 atoms): 589 to 1,044 s each on 16 vCPUs (AMD EPYC, Intel Xeon)."]}